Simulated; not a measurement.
{"step": "Ru(cyclo[C(CH2CH3)CCHCHCH])(dmpd)* → Ru(dmpd)* + cyclo[C(CH2CH3)CCHCHCH]*", "abbreviations": {"dmpd": "2,4-dimethylpentadienyl, C7H11"}, "face": "Ru(10-15)", "about": "Part of a network of reactions for the thermal atomic layer deposition of Ru on itself. The slab was cut from the crystal at rev-vdW-DF2's lattice (a = 2.711, c = 4.276 Å), and is 7.2 Å thick, with its lowest 50% of atoms held. It has narrow (0001) terraces, between steps of both close-packed sorts. In rev-vdW-DF2's tests of this slab with Cl, CO and an adatom, a finer k-mesh than the energies' moved an energy of adsorption by up to 0.01 eV (0.6%), a wider cell (where the site was the same) by 0.01 eV (0.6%), and more held layers by 0.13 eV (7.0%), where the percentages are of those energies' mean size.", "method": "Plane-wave PAW DFT in our DFT code. rev-vdW-DF2 made the structures and vibrations, from starts that learned potentials proposed, and r²SCAN+rVV10, optB88-vdW and RPBE are single points on those structures. optB88-vdW is close kin to rev-vdW-DF2, so their agreement shows little, and RPBE has no dispersion, so it binds large fragments too weakly. A star marks what is adsorbed. Each fragment is alone in its cell on a clean face, where a film that grows is crowded and rough. Energies are electronic, with no zero-point energy unless they say so. The slab is Ru100, with its lowest 50 atoms held, in a cell of 1.69 nm² by 25 Å, with a dipole correction. Its k-mesh is 2×2 shifted for structures and 2×2 shifted for energies, which are extrapolated from a Gaussian smearing of 0.2 eV. Each energy had a search for lower electronic states. rev-vdW-DF2's also tested for a magnet, and the other methods have spin only where it found one. Wavenumbers are with the slab held still, so by the reduced mass the stretch of a bond to one of its atoms is too low, by up to about half where that atom is much the lighter. Reactants and products are each at their lowest found, and apart, from runs that aren't among those timed here. Atoms count as bonded within 1.22 times the sum of their covalent radii plus 0.1 Å, and hollows of different stacking aren't told apart.", "search": "The learned potential PET-MAD began 32 scans, and refined the lowest, which it also tried at 24 other places. Another learned potential climbed from 32 copies of the lowest tops. DFT tried 3 of the lowest paths, and a lower one may exist. Moves between sites and conformers are taken to be faster than the step. One calculator jumped between all these structures, which is the likely cause of any warning on its trajectory's energy.", "known_errors": ["Against 15 barriers of small molecules on Ru, Rh, Ir and NiAl, derived from measurements (three are those of functionals that match molecular beams, one of them RPBE), the mean absolute error was 0.41 eV (46% of the mean size) in rev-vdW-DF2, 0.50 (55%) in r²SCAN+rVV10, 0.35 (39%) in optB88-vdW and 0.16 (18%) in RPBE. On average rev-vdW-DF2 put the 7 from the gas 0.56 eV (77%) too low, the 5 splittings on the surface 0.29 eV (31%) too low and the 3 recombinations 0.28 eV (22%) too high. In rev-vdW-DF2, 29 differences between them of over 0.2 eV (0.87 on average) were 58% off, and 86% had the right sign. So rev-vdW-DF2 missed our pass mark (0.2 eV and 25%, with differences under 50% off and 85% right in sign). RPBE met it. Trends between faces are barely tested. No measured case had a halogen, a precursor or a large ligand, or was on Mo or a silicide.", "In all 26 whole reactions that were checked against tabulated enthalpies (of metal halides, carbonyls and RuO₄), all four methods put the way from the gaseous precursor to the film too far uphill, by a mean 1.6 to 1.9 eV a molecule (47% to 57% of the mean size). Their spread doesn't show this error, and how it's shared among the steps is unknown.", "A random 162 steps were searched again on PET-MAD alone, about three times as hard and from another seed. In rev-vdW-DF2 its top was over 0.1 eV lower (about 14% of a typical barrier) in 24, and that much higher in 11. Only 10 of the lower ones were converged saddles that lead to the products, and those were at most 0.5 eV lower.", "As a test of the program alone, VASP made r²SCAN+rVV10 single points on the same structures for 1099 steps of smaller fragments without spin. Its barriers differed from our DFT code's by a mean 0.004 eV (0.6% of their mean size), and by at most 0.03."], "outcome": "The top is a saddle that was converged on DFT's forces, with a negative curvature along its mode. DFT relaxations from its two sides gave the structures before and after it. Those could stop at 0.05 eV/Å, so either may be a shelf and no true minimum.", "top_above_the_reactants_eV": {"rev-vdW-DF2": 0.91, "r²SCAN+rVV10": 1.05, "optB88-vdW": 0.77, "RPBE": 0.44, "range": "0.61 eV, 77% of their mean size (0.28 eV without RPBE)"}, "reaction_energy_eV": {"rev-vdW-DF2": -0.47, "r²SCAN+rVV10": -0.62, "optB88-vdW": -0.42, "RPBE": -0.33, "range": "0.29 eV, 63% of their mean size (0.20 eV without RPBE)", "signs": "agree"}, "rates": {"about": "By transition-state theory, at kT/h over the highest in free energy of the top and the two sides, with no tunnelling, diffusion or count of equivalent paths. Where two fragments meet, a constant is per site, and is to be multiplied by both coverages. The adsorbate's atoms vibrate harmonically on a rigid slab, with imaginary modes and those under 50 cm⁻¹ raised to that, which understates the entropy of what is loosely bound.", "°C": [200, 300, 400], "forward": {"rev-vdW-DF2_zero_point_change_to_the_top_eV": 0.05, "rev-vdW-DF2_prefactor_over_the_top_at_300_°C_per_s": "3.7e+13", "log10_rate_constant_per_s": {"rev-vdW-DF2": [3.3, 5.1, 6.4], "r²SCAN+rVV10": [1.9, 3.9, 5.4], "optB88-vdW": [4.8, 6.3, 7.4], "RPBE": [8.3, 9.2, 9.9], "range": [6.4, 5.3, 4.5], "range_without_RPBE": [2.9, 2.4, 2.0]}}, "backward": {"rev-vdW-DF2_zero_point_change_to_the_top_eV": 0.09, "rev-vdW-DF2_prefactor_over_the_top_at_300_°C_per_s": "2.8e+13", "log10_rate_constant_per_s": {"rev-vdW-DF2": [-2.2, 0.5, 2.5], "r²SCAN+rVV10": [-5.2, -1.9, 0.4], "optB88-vdW": [-0.2, 2.2, 3.9], "RPBE": [4.3, 5.9, 7.1], "range": [9.5, 7.8, 6.7], "range_without_RPBE": [5.0, 4.1, 3.5]}}}, "in_rev-vdW-DF2": {"apart": {"Ru(cyclo[C(CH2CH3)CCHCHCH])(dmpd)*": "Ru to 5 Ru; C to 1 Ru (×9); H to 1 Ru", "Ru(dmpd)*": "Ru to 5 Ru; C to 1 Ru (×3); C to 2 Ru", "cyclo[C(CH2CH3)CCHCHCH]*": "C to 2 Ru (×2); C to 3 Ru; C to 1 Ru (×2)"}, "along_the_path": {"before": {"eV_against_the_top_on_the_structures_mesh": -0.22, "parting_Ru1–C28_Å": 2.04, "bonded": "Ru to 5 Ru; C to 1 Ru (×8)"}, "top": {"eV_against_the_top_on_the_structures_mesh": 0.0, "parting_Ru1–C28_Å": 2.4, "bonded": "Ru to 5 Ru; C to 1 Ru (×7); C to 2 Ru"}, "after": {"eV_against_the_top_on_the_structures_mesh": -0.46, "parting_Ru1–C28_Å": 3.51, "bonded": "Ru to 5 Ru; C to 1 Ru (×7); C to 2 Ru"}}, "at_the_top": {"bonds_to_the_slab_Å": {"Ru1–Ru(s)": [2.46, 2.52, 2.59, 2.88, 2.96], "C2–Ru(s)": [2.14], "C5–Ru(s)": [2.27], "C10–Ru(s)": [2.23], "C27–Ru(s)": [2.38], "C28–Ru(s)": [2.14, 2.36], "C29–Ru(s)": [2.25], "C31–Ru(s)": [2.24], "C33–Ru(s)": [2.27]}, "own_bonds_Å": {"C2–C5": 1.46, "C5–C6": 1.52, "C5–C10": 1.45, "Ru1–C12": 2.34, "C10–C12": 1.48, "Ru1–C13": 2.15, "C12–C13": 1.42, "C12–C16": 1.52, "C20–C24": 1.54, "C24–C27": 1.5, "Ru1–C28": 2.4, "C27–C28": 1.48, "C28–C29": 1.46, "C29–C31": 1.43, "C27–C33": 1.43, "C31–C33": 1.43}, "bader_charge_e": -0.67, "bader_charges_e": {"Ru1": 0.26, "C2": -0.18, "C5": -0.08, "C6": 0.02, "C10": -0.13, "C12": -0.07, "C13": -0.16, "C16": 0.03, "C20": 0.03, "C24": 0.06, "C27": -0.09, "C28": -0.33, "C29": -0.1, "C31": -0.11, "C33": -0.11}, "work_function_eV": {"clean": 4.87, "with_it": 4.08}, "d_band_centre_of_the_bonded_atoms_when_clean_eV": -1.43, "largest_move_of_a_slab_atom_Å": 0.22, "wavenumbers_cm-1": "73i 33 46 52 73 91 93 115 144 160 166 177 194 201 214 221 224 243 256 293 308 326 345 346 366 403 420 428 480 526 550 576 594 598 621 686 759 767 795 796 827 832 847 853 876 883 902 930 944 966 978 984 993 1004 1012 1027 1031 1037 1084 1152 1180 1192 1199 1257 1286 1301 1305 1321 1346 1350 1351 1354 1375 1395 1404 1416 1418 1418 1427 1429 1440 1451 1453 2888 2899 2901 2943 2950 2955 2958 2959 2968 2972 2981 3001 3009 3016 3020 3023 3073 3108 3124", "structure_Å": "Ru1 0.00 0.00 0.81; C2 -4.61 0.53 1.98; H3 -3.95 1.28 2.45; H4 -5.65 0.65 2.32; C5 -4.14 -0.86 2.00; C6 -5.20 -1.90 2.33; H7 -5.41 -1.87 3.41; H8 -4.88 -2.92 2.07; H9 -6.14 -1.70 1.79; C10 -2.76 -1.28 2.07; H11 -2.68 -2.34 2.36; C12 -1.55 -0.54 2.48; C13 -1.32 0.85 2.29; H14 -0.64 1.36 2.98; H15 -2.07 1.50 1.84; C16 -0.77 -1.27 3.56; H17 -0.55 -2.31 3.26; H18 -1.37 -1.32 4.48; H19 0.18 -0.77 3.79; C20 3.26 0.65 4.16; H21 3.48 -0.19 4.84; H22 3.69 1.56 4.59; H23 2.17 0.77 4.11; C24 3.85 0.40 2.76; H25 4.95 0.35 2.80; H26 3.59 1.26 2.11; C27 3.31 -0.89 2.20; C28 2.00 -1.10 1.54; C29 1.86 -2.56 1.49; H30 0.95 -3.08 1.19; C31 3.00 -3.19 2.07; H32 3.12 -4.26 2.24; C33 3.91 -2.16 2.46; H34 4.88 -2.30 2.95; Ru(s) 0.46 0.75 -1.63; Ru(s) -0.87 -1.58 -0.87; Ru(s) -2.17 0.89 -0.86; Ru(s) 2.36 0.35 0.01; Ru(s) 1.10 2.63 0.01; Ru(s) -4.61 1.03 -0.09; Ru(s) -3.36 -1.33 -0.08; Ru(s) 3.66 -2.14 0.20"}}, "notes": ["Whatever has over nine atoms other than H is in a wider cell than the rest. Each energy is taken against its own cell's clean slab."], "doubts": ["Some of these results are doubtful; see the notes after them."], "notes_on_the_results": {"doubts": ["Ru(cyclo[C(CH2CH3)CCHCHCH])(dmpd)* has a ring that lies on the slab, and holds its Ru by only one carbon, so it's well on the way to splitting."]}, "run_times": ["a search for a fragment's poses with the learned potential PET-MAD (134 atoms): 5,116 s on 16 vCPUs (Intel Xeon).", "a search for a step's saddles with the learned potential PET-MAD (134 atoms): 3,404 s on 16 vCPUs (AMD EPYC).", "rev-vdW-DF2 search for a saddle and its ends in our DFT code, with the learned potential PET-MAD choosing the steps, 2 runs (134 atoms): 1,561 to 3,662 s each on 16 vCPUs (AMD EPYC, Intel Xeon).", "rev-vdW-DF2 relaxation of a slab in our DFT code (100 atoms): 60 s on 16 vCPUs (AMD EPYC).", "rev-vdW-DF2 single point on a slab in our DFT code, with a search for lower electronic states, 3 runs (100 to 134 atoms): 44 to 933 s each on 16 vCPUs (AMD EPYC, Intel Xeon).", "r²SCAN+rVV10 single point on a slab in our DFT code, with a search for lower electronic states, 2 runs (100 to 134 atoms): 226 to 444 s each on 16 vCPUs (AMD EPYC, Intel Xeon).", "optB88-vdW single point on a slab in our DFT code, with a search for lower electronic states, 2 runs (100 to 134 atoms): 54 to 190 s each on 16 vCPUs (AMD EPYC, Intel Xeon).", "RPBE single point on a slab in our DFT code, with a search for lower electronic states, 2 runs (100 to 134 atoms): 59 to 63 s each on 16 vCPUs (AMD EPYC, Intel Xeon).", "searches for saddles and their ends with a learned potential, and not DFT (134 atoms): 54 s on one shared H100.", "rev-vdW-DF2 force constants of an adsorbate by finite differences in our DFT code, 6 runs (134 atoms): 1,471 to 6,977 s each on 16 vCPUs (AMD EPYC, Intel Xeon)."]}